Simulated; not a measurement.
{"formula": "BaYMn2O5", "space_group": "P4/mmm", "property": "orbital make-up of the electronic states", "method": {"name": "r²SCAN+U (U = 1.7 eV on Mn), with Löwdin's projections of the states", "program": "our DFT code", "known_error": "In our tests on eleven compounds of Cr to Ni, VASP's U, which acts on other orbitals than our DFT code's, gave the d states 1 to 9 points more of the valence edge, in one made the lowest empty state another band's, and moved the d states' centre up by up to 0.4 eV and the anion's p down by up to 0.6 in the five where those were compared, while another choice of orbitals often changes a share by 10 to 60% of itself."}, "notes": ["Our DFT code projects the states on free atoms' orbitals, made orthogonal by Löwdin's method, and our own script averages over energy, so counts and shares are approximate.", "A shell's centre is the mean energy of the middle 80% of its filled states, over all its element's atoms, and its marks are the means around their 10% and 90% points. Its count includes its share of the bonds, so a formally empty shell has one too.", "What a shell has below the lowest energy that is counted, as in the 2s bands of N, O and F, is left out, so its count can be short.", "Energies are from the Fermi level, and states are counted down to −12 eV, or −17 for Ba 5p. A shell may have gaps between its marks, so its centre is a mean and needn't be a level. Weight in a distant band can pull a mark far out, and the centre too.", "The U lowers the filled states of the shell that it acts on and raises the empty ones, so these figures depend on its size.", "Densities of states are of both spins, and are converged to about 5%, except beside narrow peaks and in dips. Those at the Fermi level are averaged over about 0.1 eV, so beside a steep edge they take in its tail.", "The rest of the states lies in shells that aren't named, such as most elements' outer s, or in no orbital, as between the atoms. Most metals' empty p shells aren't projected on, so their neighbours' counts and shares take in part of that weight.", "The empty d shell of Ba is projected on for the shares, and not for the counts.", "The d shells of Ba and Y are wide enough to take in part of the neighbours' states, so their weight in the filled states and at the Fermi level can be too high.", "These states are calculated without spin–orbit coupling, which would split Ba 5p.", "The remaining notes are on the crystal's structure and ground state.", "A measured crystal that otherwise matches it is reported with a distortion to a lower symmetry, which the calculated one lacks.", "r²SCAN+U can choose the wrong magnetic order, or give one to a crystal that really has none."], "caution": "The crystal's structure or ground state is in some doubt; see the notes after the results.", "values": {"filled_shells": {"Ba 5p": {"electrons_per_atom": 5.9, "centre_eV": -12.82, "lower_mark_eV": -13.1, "upper_mark_eV": -11.9}, "Y 4d": {"electrons_per_atom": 1.2, "centre_eV": -4.8, "lower_mark_eV": -6.4, "upper_mark_eV": -2.7}, "Mn 3d": {"electrons_per_atom": 5.1, "centre_eV": -4.03, "lower_mark_eV": -6.3, "upper_mark_eV": -1.5}, "O 2p": {"electrons_per_atom": 5.1, "centre_eV": -4.16, "lower_mark_eV": -6.2, "upper_mark_eV": -2.2}}, "states_at_the_fermi_level_per_eV_per_atom": 0.083, "mean_states_per_eV_per_atom_in_ranges_from_the_fermi_level": {"−1.5 to 0 eV": 0.16, "−0.3 to 0 eV": 0.096, "0 to 0.3 eV": 0.077, "0 to 1.5 eV": 0.063}, "shares_at_the_fermi_level_percent": {"Mn 3d": 53, "O 2p": 37, "Y 4d": 1, "the rest": 9}, "states_at_the_fermi_level_per_eV_per_atom_of_its_element": {"Ba 5d": 0.002, "Y 4d": 0.006, "Mn 3d": 0.2, "O 2p": 0.056}}, "structure": {"cell": {"a": 3.933, "c": 7.602}, "sites": [["Ba", "1a", 0, 0, 0], ["Y", "1b", 0, 0, 0.5], ["Mn", "2h", 0.5, 0.5, 0.268], ["O", "1c", 0.5, 0.5, 0], ["O", "4i", 0, 0.5, 0.3154]], "relaxed_in": "r²SCAN+U (U = 1.7 eV on Mn)", "starting_structure": "a calculated one from the Materials Project"}, "ground_state": {"method": "r²SCAN+U", "program": "our DFT code", "energy_above_hull_meV_per_atom": 0, "magnetic_order": "antiferromagnetic", "kind_of_order_is_decided_in_this_method": false}, "notes_on_the_results": {"notes": ["Within 1.5 eV of the Fermi level the density of states, per eV and atom and averaged over about 0.1 eV, is highest (0.65) at −1.40 eV. It stays above half of that from −1.58 to −1.27 eV. Within 1.5 eV of the Fermi level it is lowest (0.029) at −1.10 eV.", "The remaining notes are on the crystal's structure and ground state.", "The Mn ions lie on a symmetry axis and, by a rough count from the net moment, may have their d level partly filled, and no run started from a Jahn–Teller distortion that alternates from ion to ion. So r²SCAN+U could have missed a gap that needs such a distortion, or an order of the orbitals or charges.", "The electrons with a U may settle in several states, and this is the lowest that a search found in this cell.", "The crystal comes out as a metal with its U, which suits insulators: a U favours moments, and an order of charges or orbitals that would open a gap can be missed."]}, "run_times": {"this_property": ["Our DFT code, r²SCAN+U single point with density of states, 2 runs (9 atoms, 405 k-points, 2,601-point k-mesh for the density of states, spin-polarised): 21 s each on 16 vCPUs (AMD EPYC).", "Of these, the runs added for the analysis of the shells used 5.6 vCPU-minutes.", "Of these, the runs added for the analysis of the Fermi level used 5.6 vCPU-minutes."]}}